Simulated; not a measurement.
{"formula": "Y5Pd4Ge6", "space_group": "Immm", "property": "optical response and colour of a metal", "method": {"name": "r²SCAN", "program": "dft", "known_error": "In our tests on 21 metals, its reflectance near 633 nm missed the measured one by 4 percentage points in the median, but by 19 to 28 in copper, TiN and AuAl₂, and in an earlier test by 38 in VN."}, "notes": ["The spectrum is that of independent particles, without local fields or spin–orbit coupling. The free electrons' damping isn't calculated, but taken as 0.1 eV. The transitions between bands are smeared by 0.1 eV, and their lifetimes, which would smooth peaks and dips, are left out.", "A reflectance is a flat surface's at normal incidence, and the colour is that of its mirror reflection in daylight. They and ε are means over polarisations. The film is free-standing and has that mean ε, and the sunlight is AM1.5G. The sphere is far smaller than the wavelength, and a value for a range is a mean over photon energy.", "The lowest plasmon is taken as the first energy at which ε₁ rises through zero with an ε₂ under 2, or under 5 if that zero is sharp. The strongest peak of energy loss can lie far higher. Over 8 eV ε₁ often grazes zero, so the plasmon can be many eV wide, and another zero could have counted. Its energy hasn't been tested against measurement."], "values": {"unscreened_plasma_energy_of_free_electrons_eV": 2.25, "least_unscreened_plasma_energy_over_polarisations_eV": 1.6, "polarisation_of_plasmon_and_onset": "along a", "lowest_plasmon_eV": 15.29, "interband_onset_eV": null, "reflectance_percent": {"450 nm": 46, "550 nm": 47, "633 nm": 47, "650 nm": 47}, "permittivity_at_633_nm": {"ε1": 8.6, "ε2": 18}, "interband_ε2": {"0.5 eV": 34, "0.75 eV": 26, "1 eV": 22, "1.25 eV": 18, "1.5 eV": 16, "2 eV": 18, "3 eV": 13, "5 eV": 8.9}, "colour_CIELAB": {"L*": 74, "a*": 0, "b*": 0, "C*": 0}, "sunlight_absorbed_by_an_opaque_piece_percent": 52, "daylight_through_a_10_nm_film_percent": 25, "width_of_hyperbolic_range_eV": 0.0, "absorption_of_a_small_sphere_in_water_um2_per_um3": {"400 to 700 nm": 13, "700 to 1350 nm": 5.4}, "mean_interband_ε2_from_800_to_2500_nm": 22}, "structure": {"cell": {"a": 4.223, "b": 9.933, "c": 14.096}, "sites": [["Y", "2a", 0, 0, 0], ["Y", "4h", 0, 0.1758, 0.5], ["Y", "4i", 0, 0, 0.2728], ["Pd", "8l", 0, 0.2667, 0.1682], ["Ge", "4j", 0.5, 0, 0.4109], ["Ge", "8l", 0, 0.3729, 0.3508]], "relaxed_in": "r²SCAN", "starting_structure": "a guess, made by putting other elements into another crystal's structure, and relaxing or resizing it with learned potentials"}, "ground_state": {"method": "r²SCAN", "program": "dft", "energy_above_hull_meV_per_atom": 0, "magnetic_order": "none"}, "notes_on_the_results": {"notes": ["The free electrons' plasma energy is 2.25 eV (3.0 along a, 1.8 along b and 1.6 along c). The plasmon is given for light polarised along a, where the crystal conducts best. That polarisation's ε₁ first rises through zero at 0.91 eV, but with an ε₂ of 18 that is too damped to count as a plasmon. The lowest zero that is sharp, or has little loss, is the plasmon at 15.29 eV.", "For light polarised along a, the ε₂ of the transitions between bands is already over 1 at 0.3 eV, the lowest energy that is looked at, so no onset is given. A clear window, in which it stays under 1 just above the plasmon, is looked for only where the plasmon lies under 5 eV.", "At 633 nm, depending on the polarisation, it reflects 47% along a, 50% along b and 44% along c, a contrast of 6 points.", "The absorption of a small sphere of it in water has no strong, clear peak between 0.5 and 5 eV, but rises to 54 μm² per μm³ by 5 eV. The sphere's plasmon needs ε₁ near −3.5 and a small ε₂.", "From 3.57 eV to 4.42 eV, ε₁ is negative for one polarisation and positive for another, and that is the widest of several such stretches. But to count as hyperbolic it has to be larger in size than ε₂ in both, and no such range is 0.05 eV wide. Within that stretch it comes nearest at 3.84 eV, where ε is 1.4 + 10i along a, −2.1 + 11i along b and −0.53 + 12i along c."]}, "run_times": {"this_property": ["r²SCAN single point with independent-particle optics (15 atoms, 225 k-points, 236 bands, k·p interpolation between the k-points): 5.1 min on 4 vCPUs (AMD EPYC)."]}}